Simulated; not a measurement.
{"formula": "Cs3Sc2NpSe6", "space_group": "C2/m", "property": "relaxed structure and formation energy", "method": {"name": "r²SCAN+rVV10", "program": "dft", "known_error": "On compounds of Pa to Cm in our tests, with or without rVV10, it missed over 50 measured formation enthalpies by 0.07 to 0.08 eV per atom and 147 volumes by 2.2% on average."}, "notes": ["A learned potential took the relaxation's first steps, and DFT finished it. No distortion of lower symmetry was looked for, except any that an order of spins or orbitals brings, so the crystal may be unstable against one.", "The values with spin–orbit coupling rest on a further run, with no atom moved and the spins started along c. All the others leave it out. With Pa to Cm we haven't tested the coupling's effect on the formation energy against measurement, and it can differ much between functionals and between programs.", "The hull is built from a list of measured and predicted phases of these elements, in the same method. Most of those were relaxed by a learned potential and then loosely by DFT, which in a few left the potential's cell as it was.", "In our tests the cohesive energies of 22 transition metals missed by 0.4 eV per atom on average, and a compound carries its elements' errors in proportion.", "In our tests the cohesive energies of Th to Cm missed by up to 1 eV per atom.", "A label such as Cs1 counts that element's sites, in the structure's order.", "The formation energy is relative to bcc Cs, hcp Sc (ferromagnetic in r²SCAN+rVV10, unlike the real metal; the moments lower that metal by about 40 meV per Sc atom), α-Np and trigonal Se.", "Our list of phases has no other structure of this formula, so none was compared.", "A partly filled 5f shell has several states in r²SCAN, and a calculation can end in one that is up to 0.1 eV per atom above the lowest, with another gap and another ranking of the magnetic orders.", "The moments on neptunium are the spins alone, without the orbital moment, which opposes the spin and is usually as large or larger. The real moments on neptunium, and their order, may be quite different, or they may vanish.", "Neptunium has no stable isotope, so this crystal is radioactive.", "With spin–orbit coupling a gap in r²SCAN+rVV10 is usually too narrow, so it needn't be nearer the real one than the gap without.", "r²SCAN+rVV10 can choose the wrong magnetic order, or give one to a crystal that really has none."], "caution": "Some of these results are doubtful; see the notes after them.", "values": {"formation_energy_eV_per_atom": -1.832, "energy_above_hull_meV_per_atom": 14, "cohesive_energy_eV_per_atom": 4.49, "band_gap_eV": 0.81, "gap_is_direct": false, "least_direct_gap_eV": 0.85, "density_g_per_cm3": 5.45, "volume_Å3_per_atom": 30.47, "magnetic_order": "antiferromagnetic", "kind_of_order_is_decided_in_this_method": true, "net_moment_μB_per_formula_unit": 0.0, "formation_energy_with_spin_orbit_eV_per_atom": -1.815, "band_gap_with_spin_orbit_eV": 0.61, "dimensions_of_bonding": 3, "is_polar": false, "nearest_neighbours_Å": {"Sc–Se": 2.76, "Np–Se": 2.92, "Cs–Se": 3.47}, "neighbours": {"Cs1": "6 Se (2 at 3.47 and 4 at 3.59 Å)", "Cs2": "6 Se (2 at 3.49, 2 at 3.58 and 2 at 3.60 Å)", "Sc": "6 Se (4 at 2.76 and 2 at 2.77 Å) [ScSe₆ octahedron, angles 83 to 93°]", "Np": "6 Se (2 at 2.92 and 4 at 2.93 Å) [NpSe₆ octahedron, angles 84 to 96°]", "Se1": "2 Sc at 2.76 Å, 1 Np at 2.92 Å and 3 Cs (1 at 3.47 and 2 at 3.58 Å)", "Se2": "2 Sc at 2.76 and 2.77 Å, 1 Np at 2.93 Å and 3 Cs (1 at 3.49, 1 at 3.59 and 1 at 3.60 Å)"}, "lowest_mixture_of_other_formulas": [{"formula": "CsScSe2", "space_group": "P6_3/mmc", "share_of_atoms": 0.667, "formation_energy_eV_per_atom": -1.867, "structure_is_from": "Alexandria"}, {"formula": "CsNpSe2", "space_group": "P6_3/mmc", "share_of_atoms": 0.333, "formation_energy_eV_per_atom": -1.803, "structure_is_from": "Alexandria"}], "energy_above_that_mixture_meV_per_atom": 14}, "structure": {"cell": {"a": 7.146, "b": 12.371, "c": 8.607, "beta": 106.05}, "sites": [["Cs", "2a", 0, 0, 0], ["Cs", "4g", 0, 0.3373, 0], ["Sc", "4h", 0, 0.1668, 0.5], ["Np", "2d", 0, 0.5, 0.5], ["Se", "4i", 0.2084, 0, 0.6804], ["Se", "8j", 0.2369, 0.3242, 0.6824]], "relaxed_in": "r²SCAN+rVV10", "before_relaxation": {"source": "a calculated one from the Alexandria database", "space_group": "C2/m", "cell": {"a": 7.215, "b": 12.495, "c": 8.655, "beta": 106.15}, "sites": [["Cs", "2a", 0, 0, 0], ["Cs", "4g", 0, 0.335, 0], ["Sc", "4h", 0, 0.1667, 0.5], ["Np", "2d", 0, 0.5, 0.5], ["Se", "4i", 0.2125, 0, 0.6792], ["Se", "8j", 0.2336, 0.3263, 0.68]]}}, "notes_on_the_results": {"notes": ["Through its 6 Se, Sc shares edges with 3 Sc and 3 Np. Through its 6 Se, Np shares edges with 6 Sc. That count leaves out Cs.", "Its gap is called direct or indirect in the zone of the magnetic cell, which is twice as large as the crystal's primitive cell and folds its bands. r²SCAN puts the filled 5f levels of neptunium too high and the empty ones too low, so the real gap may be much wider than r²SCAN's.", "Its band edges weren't searched for again with spin–orbit coupling, so its gap with that may be too wide."]}, "run_times": {"relaxation_and_ground_state": ["The learned potential PET-OMat, first guess at the structure, which DFT may not use (12 atoms): 7 s on 4 vCPUs (Intel Xeon).", "r²SCAN+rVV10 single point, 3 runs (12 atoms, spin-polarised): from 81 s (36 k-points, light settings) to 3.6 min (30 k-points) on 4 vCPUs (Intel Xeon), summing to 6.5 min.", "r²SCAN+rVV10 single point, 10 runs (spin-polarised): from 31 s (12 atoms, 40 k-points, light settings) to 30 min (24 atoms, 64 k-points) on 16 vCPUs (Intel Xeon), summing to 40 min.", "r²SCAN+rVV10 relaxation (12 atoms, 48 k-points, spin-polarised, 5 steps): 3.1 min on 16 vCPUs (Intel Xeon).", "r²SCAN+rVV10 relaxation (24 atoms, 32 k-points, spin-polarised, 5 steps): 21 min on 32 vCPUs (Intel Xeon).", "r²SCAN+rVV10 relaxation, with its SCF unconverged (24 atoms, 32 k-points, spin-polarised): 7.0 min on 16 vCPUs (Intel Xeon).", "r²SCAN+rVV10 single point with band energies, 4 runs (24 atoms, spin-polarised): from 13 min (18 k-points, bands at 11 k-points) to 32 min (64 k-points, bands at 58 k-points) on 16 vCPUs (Intel Xeon), summing to 98 min.", "r²SCAN+rVV10+SOC single point with band energies, with its SCF unconverged (24 atoms, 18 k-points, bands at 11 k-points): 58 min on 16 vCPUs (Intel Xeon).", "r²SCAN+rVV10+SOC single point with band energies (24 atoms, 18 k-points, bands at 11 k-points): 55 min on 32 vCPUs (Intel Xeon).", "Together these used 96 vCPU-hours."]}}